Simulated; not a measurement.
{"formula": "PtZr6N4", "space_group": "Cmcm", "property": "band gap", "method": {"name": "HSE06, without phonons or spin–orbit coupling, but for the values that name the coupling", "program": "dft", "known_error": "In our tests HSE06 closed several narrow gaps, of up to 0.3 eV, and an optical one of 0.75 eV. A zero can also be false where the real crystal has a lower symmetry."}, "notes": ["The calculation keeps the crystal's symmetry, so it could miss a gap that needs orbitals or charges to order, or atoms to pair."], "values": {"band_gap_eV": 0.0, "band_gap_with_spin_orbit_eV": 0.0}, "structure": {"cell": {"a": 3.315, "b": 11.072, "c": 17.257}, "sites": [["Pt", "4c", 0, 0.1597, 0.25], ["Zr", "4a", 0, 0, 0], ["Zr", "4c", 0, 0.8498, 0.25], ["Zr", "8f", 0, 0.2763, 0.0787], ["Zr", "8f", 0, 0.462, 0.6498], ["N", "8f", 0, 0.0951, 0.6205], ["N", "8f", 0, 0.3626, 0.539]], "relaxed_in": "r²SCAN", "starting_structure": "a calculated one from the Alexandria database"}, "ground_state": {"method": "r²SCAN", "program": "dft", "energy_above_hull_meV_per_atom": 24, "band_gap_eV": 0.0, "band_gap_with_spin_orbit_eV": 0.0, "magnetic_order": "none"}, "notes_on_the_results": {"notes": ["When HSE06 is made self-consistent with spin–orbit coupling, there is still no gap."]}, "run_times": {"this_property": ["HSE06 single point with band energies (22 atoms, 54 k-points, bands at 15 k-points): 99 s on 16 vCPUs (Intel Xeon).", "HSE06 single point (22 atoms, 54 k-points): 50 s on 16 vCPUs (Intel Xeon).", "r²SCAN+SOC single point with band energies (22 atoms, 80 k-points, with a search for the band edges over many further k-points): 67 s on 16 vCPUs (Intel Xeon).", "HSE06+SOC single point with band energies (22 atoms, 54 k-points, bands at 5 k-points): 11 min on 16 vCPUs (Intel Xeon).", "Together these used 3.8 vCPU-hours."]}}